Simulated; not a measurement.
{"formula": "CuFe2Rh3S8", "space_group": "R3m", "property": "shifts of the vibrations at Γ with pressure", "method": {"name": "harmonic modes at Γ, from force constants by displacements in r²SCAN, in cells with 1% less and more volume, with the shape and atoms relaxed, in the same magnetic order", "program": "The DFT code, with our own scripts for the modes and their slopes", "known_error": "We haven't tested a magnet's slopes against measurement, but in 14 insulators without moments, half of 62 measured slopes, all under 10 cm⁻¹ per GPa, were met within 0.4."}, "notes": ["A Grüneisen parameter is −d ln ν/d ln V, and a slope is that times the frequency over the bulk modulus, both at zero pressure and 0 K.", "In our tests, two codes' Grüneisen parameters differed by up to 0.15 for lines above 170 cm⁻¹, and mostly by up to 0.4 for those from 90 to 150, and none under 90 was compared. For a line near 90 cm⁻¹ that pressure softens fast, they were −5.9 and −4.4.", "Polar modes are taken at their transverse frequencies.", "The remaining notes are on the crystal's structure and ground state.", "r²SCAN's large moments can open a gap in a chalcogenide or pnictide of Fe, Co or Ni that is really a metal, as FeSe is, though a real gap may also be over twice as wide.", "r²SCAN can choose the wrong magnetic order, or give one to a crystal that really has none."], "caution": "The crystal's structure or ground state is in some doubt; see the notes after the results.", "structure": {"cell": {"a": 7.048, "c": 16.638}, "sites": [["Cu", "3a", 0, 0, 0], ["Fe", "3a", 0, 0, 0.2424], ["Fe", "3a", 0, 0, 0.6398], ["Rh", "9b", 0.168, 0.832, 0.4563], ["S", "3a", 0, 0, 0.3821], ["S", "3a", 0, 0, 0.8636], ["S", "9b", 0.1601, 0.8399, 0.7129], ["S", "9b", 0.1785, 0.8215, 0.205]], "relaxed_in": "r²SCAN", "starting_structure": "a calculated one from the Alexandria database"}, "values": {"highest_mode_slope_cm-1_per_GPa": 6.0, "highest_mode_gruneisen_parameter": 1.54, "least_gruneisen_parameter_of_modes_from_50_cm-1": -0.1, "modes": [{"frequency_cm-1": 101, "symmetry": "E", "allowed_in": "Raman and infrared", "gruneisen_parameter": 1.6, "slope_cm-1_per_GPa": 1.5, "kinetic_energy_and_motion": "Fe 39%, Cu 25%, S 19%"}, {"frequency_cm-1": 121, "symmetry": "A1", "allowed_in": "Raman and infrared", "gruneisen_parameter": 2.1, "slope_cm-1_per_GPa": 2.5, "kinetic_energy_and_motion": "Cu 60%, Fe 27%"}, {"frequency_cm-1": 125, "symmetry": "A2", "allowed_in": "neither Raman nor infrared", "gruneisen_parameter": -0.1, "slope_cm-1_per_GPa": -0.1, "kinetic_energy_and_motion": "Rh 75%, S 25%"}, {"frequency_cm-1": 127, "symmetry": "E", "allowed_in": "Raman and infrared", "gruneisen_parameter": 0.3, "slope_cm-1_per_GPa": 0.3, "kinetic_energy_and_motion": "Rh 53%, S 27%"}, {"frequency_cm-1": 143, "symmetry": "A1", "allowed_in": "Raman and infrared", "gruneisen_parameter": 1.6, "slope_cm-1_per_GPa": 2.2, "kinetic_energy_and_motion": "Fe 67%, Cu 15%, S 15%"}, {"frequency_cm-1": 145, "symmetry": "E", "allowed_in": "Raman and infrared", "gruneisen_parameter": 0.9, "slope_cm-1_per_GPa": 1.3, "kinetic_energy_and_motion": "Fe 46%, S 26%, Cu 20%"}, {"frequency_cm-1": 169, "symmetry": "E", "allowed_in": "Raman and infrared", "gruneisen_parameter": 1.6, "slope_cm-1_per_GPa": 2.5, "kinetic_energy_and_motion": "Rh 37%, Cu 26%, Fe 19%"}, {"frequency_cm-1": 189, "symmetry": "A1", "allowed_in": "Raman and infrared", "gruneisen_parameter": 1.66, "slope_cm-1_per_GPa": 3.0, "kinetic_energy_and_motion": "Fe 53%, Rh 32%"}, {"frequency_cm-1": 209, "symmetry": "E", "allowed_in": "Raman and infrared", "gruneisen_parameter": 1.08, "slope_cm-1_per_GPa": 2.1, "kinetic_energy_and_motion": "Rh 72%"}, {"frequency_cm-1": 227, "symmetry": "A1", "allowed_in": "Raman and infrared", "gruneisen_parameter": 0.88, "slope_cm-1_per_GPa": 1.9, "kinetic_energy_and_motion": "Rh 80%"}, {"frequency_cm-1": 235, "symmetry": "E", "allowed_in": "Raman and infrared", "gruneisen_parameter": 1.37, "slope_cm-1_per_GPa": 3.1, "kinetic_energy_and_motion": "S 76%, Fe 16%"}, {"frequency_cm-1": 264, "symmetry": "A2", "allowed_in": "neither Raman nor infrared", "gruneisen_parameter": 1.18, "slope_cm-1_per_GPa": 3.0, "kinetic_energy_and_motion": "S 97%"}, {"frequency_cm-1": 275, "symmetry": "E", "allowed_in": "Raman and infrared", "gruneisen_parameter": 1.16, "slope_cm-1_per_GPa": 3.0, "kinetic_energy_and_motion": "S 94%"}, {"frequency_cm-1": 281, "symmetry": "A1", "allowed_in": "Raman and infrared", "gruneisen_parameter": 1.23, "slope_cm-1_per_GPa": 3.3, "kinetic_energy_and_motion": "S 73%, Rh 21%; stretches Fe–S"}, {"frequency_cm-1": 291, "symmetry": "E", "allowed_in": "Raman and infrared", "gruneisen_parameter": 1.19, "slope_cm-1_per_GPa": 3.3, "kinetic_energy_and_motion": "S 79%, Rh 16%"}, {"frequency_cm-1": 301, "symmetry": "A2", "allowed_in": "neither Raman nor infrared", "gruneisen_parameter": 1.24, "slope_cm-1_per_GPa": 3.6, "kinetic_energy_and_motion": "S 79%, Rh 21%"}, {"frequency_cm-1": 304, "symmetry": "A1", "allowed_in": "Raman and infrared", "gruneisen_parameter": 1.16, "slope_cm-1_per_GPa": 3.4, "kinetic_energy_and_motion": "S 81%"}, {"frequency_cm-1": 307, "symmetry": "E", "allowed_in": "Raman and infrared", "gruneisen_parameter": 1.32, "slope_cm-1_per_GPa": 3.9, "kinetic_energy_and_motion": "S 89%"}, {"frequency_cm-1": 320, "symmetry": "E", "allowed_in": "Raman and infrared", "gruneisen_parameter": 1.22, "slope_cm-1_per_GPa": 3.7, "kinetic_energy_and_motion": "S 82%"}, {"frequency_cm-1": 335, "symmetry": "E", "allowed_in": "Raman and infrared", "gruneisen_parameter": 1.59, "slope_cm-1_per_GPa": 5.1, "kinetic_energy_and_motion": "S 75%; stretches Fe–S"}, {"frequency_cm-1": 336, "symmetry": "A1", "allowed_in": "Raman and infrared", "gruneisen_parameter": 1.99, "slope_cm-1_per_GPa": 6.3, "kinetic_energy_and_motion": "S 81%, Fe 16%; stretches Fe–S"}, {"frequency_cm-1": 349, "symmetry": "A1", "allowed_in": "Raman and infrared", "gruneisen_parameter": 1.7, "slope_cm-1_per_GPa": 5.7, "kinetic_energy_and_motion": "S 95%"}, {"frequency_cm-1": 352, "symmetry": "E", "allowed_in": "Raman and infrared", "gruneisen_parameter": 1.4, "slope_cm-1_per_GPa": 4.7, "kinetic_energy_and_motion": "S 78%; stretches Fe–S"}, {"frequency_cm-1": 364, "symmetry": "A1", "allowed_in": "Raman and infrared", "gruneisen_parameter": 1.39, "slope_cm-1_per_GPa": 4.8, "kinetic_energy_and_motion": "S 95%; stretches Fe–S"}, {"frequency_cm-1": 381, "symmetry": "E", "allowed_in": "Raman and infrared", "gruneisen_parameter": 1.73, "slope_cm-1_per_GPa": 6.3, "kinetic_energy_and_motion": "S 86%; stretches Cu–S and Fe–S"}, {"frequency_cm-1": 409, "symmetry": "A1", "allowed_in": "Raman and infrared", "gruneisen_parameter": 1.54, "slope_cm-1_per_GPa": 6.0, "kinetic_energy_and_motion": "S 96%; stretches Cu–S and Fe–S"}], "bulk_modulus_GPa": 105, "percent_change_of_axes_for_1_percent_of_volume": {"a": 0.28, "c": 0.44}}, "ground_state": {"method": "r²SCAN", "program": "dft", "energy_above_hull_meV_per_atom": 11, "magnetic_order": "ferrimagnetic"}, "notes_on_the_results": {"notes": ["A separate calculation of its harmonic spectrum, by frozen waves, found no imaginary mode at its own wavevectors.", "The remaining notes are on the crystal's structure and ground state.", "The crystal's relaxation moved far from the starting structure."]}, "run_times": {"this_property": ["r²SCAN relaxation in a fixed cell, 5 runs (14 atoms, 196 k-points, spin-polarised): from 15 s (1 step) to 35 s (5 steps) on 16 vCPUs (AMD EPYC), summing to 2.1 min.", "r²SCAN finite-difference Γ-point phonons with their ground state, 3 runs (14 atoms, 196 k-points, spin-polarised): 10 to 15 min each on 16 vCPUs (Intel Xeon), summing to 41 min.", "Together these used 11 vCPU-hours."]}}